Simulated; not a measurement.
{"molecule": "Ru(Me-amd)2(CO)", "what": "The cross section and rate for the ionisation of carbonylbis(N,N'-dimethylacetamidinato)ruthenium by electrons, with its polarisability, in the gas", "formula": "C9H18N4ORu", "ligands": {"Me-amd": "N,N'-dimethylacetamidinato", "CO": "carbonyl"}, "about": "Each species is calculated as one molecule in vacuum, in its lowest form found. Molecules are chosen to fill series, and some have never been made.", "series": ["The ions of Ru(CO)X2, in the gas", "The ions of Ru(Me-amd)ₙ(CO), in the gas", "The ions of Ru(Me-amd)2(CO)ₙ, in the gas"], "method": {"structure": "The lowest form found of the neutral, a singlet, from starts that the learned potential OrbMol-v2 proposed. It was relaxed in ωB97X-D3(BJ), in PySCF.", "cross_section": "The binary-encounter-Bethe (BEB) model of Kim and Rudd (Phys. Rev. A 50, 3954), a formula with no fitted constant, on the binding and kinetic energies of Hartree–Fock orbitals from PySCF 2.15.1. Those are in def2-TZVP. The level with the largest share (95%) of the orbital that ωB97X-D3(BJ)'s ion lacks is moved to ωB97M-V's vertical ionisation energy, as is any that lies above that, and the others keep Hartree–Fock's energies, which are often too deep. The rates depend strongly on those levels, so they're rougher than the peak. It's the total over all the ions that a collision gives, but leaves out excitation followed by autoionisation. Orbitals of like energies are listed together. Atoms beyond Ne have that basis uncontracted, and SBKJC core potentials, after Huo and Kim (Chem. Phys. Lett. 319, 576). Ionisation from those cores is left out.", "on_G₀W₀'s_levels": "The same sum, on ωB97X-D3(BJ)'s orbitals in that basis, with their binding energies from PySCF's G₀W₀ (density-fitted, by analytic continuation), and with no level moved. Each estimates a band of the photoelectron spectrum, without spin–orbit coupling, though beyond about 20 eV a real band often breaks up into satellites. Levels that DFT puts deeper than 40 eV only keep DFT's energies, and are marked so. A level's make-up is Löwdin's, in the free atoms' orbitals.", "dipole_and_polarisability": "ωB97M-V without its VV10 term, in PySCF, with all electrons in x2c-TZVPPall and diffuse functions. The polarisability is the electronic part alone, from the dipole in small static fields."}, "checks_against_measurements": ["On 1 measured peak cross section of a transition metal's compound, BEB on Hartree–Fock's levels is off by 0.30 Å² (2.0%), but that is too few to judge. BEB on G₀W₀'s levels is off by 9.7%.", "The rates, and the cross sections away from the peak, aren't checked.", "On 23 measured first photoelectron bands of transition metals' compounds (mostly closed shells), G₀W₀ is off by a mean of 0.25 eV (2.6%) and at most 0.7 eV, which passes the limit of 5% that was set beforehand. Their deeper levels aren't checked.", "On 16 measured polarisabilities (of hydrides, halides, three metallocenes and OsO4), ωB97M-V is off by a mean of 0.31 Å³ (3.6%), which passes the limit of 6% that was set beforehand, as do its trends. It had no case like this one, so this counts as unchecked."], "vertical_ionisation_energy_eV": {"ωB97M-V": 6.73, "PBE0-D3(BJ)": 6.39, "r²SCAN-D4": 6.17, "B2GP-PLYP-D3(BJ)": 6.45}, "Hartree–Fock_orbitals_[binding_eV,kinetic_eV,electrons]": [[7.7, 52.1, 2, "moved to the ionisation energy"], [8.4, 44.7, 2], [9.5, 60.4, 2], [10.1, 68.7, 2], [10.6, 55.0, 2], [10.7, 48.7, 2], [11.8, 46.6, 4], [12.5, 34.3, 2], [13.0, 40.5, 4], [14.5, 38.1, 4], [14.8, 32.6, 4], [15.2, 28.3, 6], [15.5, 28.1, 6], [16.3, 44.8, 2], [16.5, 50.2, 2], [16.7, 36.9, 2], [17.0, 45.9, 2], [17.1, 32.5, 2], [17.6, 34.5, 4], [17.7, 32.1, 2], [17.8, 36.3, 2], [19.1, 41.9, 4], [20.9, 67.7, 2], [23.6, 41.8, 4], [25.9, 37.8, 4], [27.1, 38.5, 4], [30.9, 50.1, 4], [34.1, 49.4, 4], [39.5, 76.5, 2], [59.6, 59.8, 6], [87.1, 37.3, 2], [306.6, 436.0, 18], [422.2, 601.8, 8], [560.8, 794.4, 2]], "BEB_cross_section_Å²": {"8 eV": 0.305, "10 eV": 1.09, "12 eV": 2.4, "15 eV": 5.22, "20 eV": 12.3, "30 eV": 23.6, "50 eV": 33.6, "70 eV": 36.1, "100 eV": 35.7, "200 eV": 29.0, "500 eV": 17.3, "1000 eV": 10.6}, "its_peak": {"eV": 79, "Å²": 36.3}, "BEB_rate_coefficient_for_Maxwellian_electrons_m³_per_s": {"kT = 2 eV": {"value": 1.5e-15, "with_the_methods'_highest_and_lowest_ionisation_energies": [1.5e-15, 1.9e-15]}, "kT = 3 eV": {"value": 8.9e-15, "with_the_methods'_highest_and_lowest_ionisation_energies": [8.9e-15, 1e-14]}, "kT = 5 eV": {"value": 4.9e-14, "with_the_methods'_highest_and_lowest_ionisation_energies": [4.9e-14, 5.2e-14]}, "kT = 10 eV": {"value": 2.4e-13, "with_the_methods'_highest_and_lowest_ionisation_energies": [2.4e-13, 2.5e-13]}}, "on_G₀W₀'s_levels": {"G₀W₀_levels_[binding_eV,kinetic_eV,electrons,make-up]": [[6.8, 55.9, 2, "64% N 2p, 20% Ru 4d"], [7.3, 67.6, 2, "92% Ru 4d"], [7.6, 46.9, 2, "84% N 2p"], [7.9, 61.9, 2, "55% Ru 4d"], [8.9, 54.9, 2, "41% Ru 4d, 32% N 2p"], [9.4, 50.3, 2, "58% N 2p, 20% C 2p"], [10.2, 48.9, 2, "52% N 2p"], [10.7, 44.1, 2, "45% N 2p, 27% C 2p"], [11.5, 34.8, 2, "42% C 2p, 33% N 2p"], [11.7, 38.8, 2, "34% C 2p, 24% N 2p"], [11.8, 42.1, 2, "29% N 2p, 25% C 2p"], [13.4, 38.6, 4, "49% C 2p, 24% N 2p"], [13.8, 34.9, 4, "53% C 2p, 30% H 1s"], [14.3, 29.8, 10, "56% C 2p, 30% H 1s"], [14.3, 36.6, 2, "47% C 2p, 23% O 2p"], [14.4, 45.3, 4, "39% O 2p, 38% C 2p"], [14.4, 54.1, 2, "31% O 2p, 26% C 2p"], [15.3, 28.3, 4, "53% C 2p, 22% N 2p"], [16.0, 35.4, 6, "48% C 2p, 25% N 2p"], [16.1, 32.1, 2, "49% C 2p, 24% N 2p"], [17.1, 43.0, 4, "36% C 2p"], [17.5, 66.1, 2, "39% O 2p, 26% C 2s"], [20.9, 43.4, 4, "30% C 2s, 30% H 1s"], [22.7, 38.8, 4, "39% C 2s, 26% H 1s"], [23.6, 39.8, 4, "50% C 2s, 26% H 1s"], [26.1, 50.7, 4, "43% N 2s, 24% C 2p"], [28.7, 50.2, 4, "42% N 2s, 33% C 2s"], [32.8, 77.5, 2, "58% O 2s"], [52.5, 60.1, 6, "98% Ru 4p", "DFT's"], [76.0, 37.5, 2, "95% Ru 4s", "DFT's"], [280.4, 435.5, 18, "99% C 1s", "DFT's"], [391.4, 601.3, 8, "100% N 1s", "DFT's"], [523.6, 793.7, 2, "100% O 1s", "DFT's"]], "BEB_cross_section_Å²": {"8 eV": 0.482, "10 eV": 2.15, "12 eV": 4.34, "15 eV": 8.52, "20 eV": 17.7, "30 eV": 30.7, "50 eV": 41.2, "70 eV": 43.5, "100 eV": 42.4, "200 eV": 33.9, "500 eV": 20.0, "1000 eV": 12.2}, "its_peak": {"eV": 74, "Å²": 43.6}, "BEB_rate_coefficient_for_Maxwellian_electrons_m³_per_s": {"kT = 2 eV": 2.6e-15, "kT = 3 eV": 1.4e-14, "kT = 5 eV": 7.2e-14, "kT = 10 eV": 3.3e-13}, "agreement": "Its first level, at 6.76 eV, is within 1% of ωB97M-V's vertical ionisation energy. Its peak is 20% above that on Hartree–Fock's levels, and its rate at kT = 3 eV is 61% above theirs."}, "in_ωB97M-V": {"dipole_moment_D": 2.51, "mean_polarisability_Å³": 27.4}, "atoms_in_ωB97X-D3(BJ)_Å": "Ru 0.000 0.000 0.000; C -2.089 -1.984 1.632; N -1.320 -0.787 1.430; C -1.365 0.330 2.133; C -2.200 0.596 3.356; N -0.559 1.234 1.581; C -0.523 2.624 1.954; H -1.449 -2.872 1.498; H -2.910 -2.060 0.895; H -2.532 -2.045 2.640; H -2.703 -0.308 3.720; H -2.966 1.352 3.122; H -1.572 1.001 4.164; H 0.365 3.094 1.508; H -0.457 2.768 3.048; H -1.408 3.183 1.592; C 2.328 1.870 -1.435; N 1.668 0.645 -1.066; C 1.849 -0.520 -1.683; C 2.917 -0.757 -2.716; N 0.946 -1.386 -1.260; C 0.739 -2.733 -1.717; H 1.932 2.299 -2.376; H 3.420 1.744 -1.556; H 2.170 2.617 -0.643; H 2.975 -1.810 -3.018; H 2.707 -0.149 -3.610; H 3.897 -0.445 -2.327; H -0.143 -2.798 -2.381; H 0.549 -3.398 -0.859; H 1.606 -3.139 -2.265; C -1.241 0.469 -1.150; O -2.061 0.789 -1.909", "run_times": ["ωB97X-D3(BJ) relaxations of a neutral species, with its vibrations, and its single points in four functionals and with spin–orbit coupling, and its ions at that structure, its Hartree–Fock orbitals and its dipole in small fields, in PySCF (33 atoms): 4,641 s on 16 vCPUs (AMD EPYC).", "ωB97X-D3(BJ) single points of a neutral and its cation, with the neutral's Hartree–Fock orbitals and G0W0 levels, in PySCF (33 atoms): 983 s on 32 vCPUs (AMD EPYC)."]}